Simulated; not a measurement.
{"formula": "LiSr4Si4N8F", "space_group": "P4nc", "property": "relaxed structure and formation energy", "method": {"name": "r²SCAN", "program": "dft", "known_error": "On compounds other than oxides and halides in our tests, it missed measured formation enthalpies by 0.06 eV per atom and volumes by 1.6% on average. Its competing phases and elements may have used one too. Put on one zero, their energies agreed within 0.13 meV per atom in nine of ten, but about one magnetic run in fifty ended in another state."}, "notes": ["A learned potential took the relaxation's first steps, and DFT finished it. No distortion of lower symmetry was looked for, except any that an order of spins or orbitals brings, so the crystal may be unstable against one.", "The hull is built from a list of measured and predicted phases of these elements, in the same method. Most of those were relaxed by a learned potential and then loosely by DFT, which in a few left the potential's cell as it was.", "A label such as N1 counts that element's sites, in the structure's order.", "Our list of phases has no other structure of this formula, so none was compared.", "The gap in r²SCAN is typically 20 to 30% too narrow, by our tests."], "structure": {"cell": {"a": 9.319, "c": 5.5}, "sites": [["Li", "2a", 0, 0, -0.0009], ["Sr", "8c", 0.0561, 0.2667, 0.4102], ["Si", "8c", 0.1196, 0.7702, 0.9077], ["N", "8c", 0.0644, 0.2085, 0.9142], ["N", "8c", 0.1729, 0.675, 0.6568], ["F", "2a", 0, 0, 0.371]], "relaxed_in": "r²SCAN", "before_relaxation": {"source": "a calculated one from the Materials Cloud three-dimensional crystals database, as copied in the data set Massive Atomic Diversity", "space_group": "P4nc", "cell": {"a": 9.29, "c": 5.497}, "sites": [["Li", "2a", 0, 0, 0], ["Sr", "8c", 0.0572, 0.2666, 0.4098], ["Si", "8c", 0.1174, 0.768, 0.9078], ["N", "8c", 0.0673, 0.2091, 0.9149], ["N", "8c", 0.169, 0.6714, 0.6566], ["F", "2a", 0, 0, 0.372]]}}, "values": {"formation_energy_eV_per_atom": -1.614, "energy_above_hull_meV_per_atom": 0, "cohesive_energy_eV_per_atom": 5.32, "band_gap_eV": 2.74, "gap_is_direct": true, "least_direct_gap_eV": 2.74, "density_g_per_cm3": 4.18, "volume_Å3_per_atom": 13.27, "magnetic_order": "none", "dimensions_of_bonding": 3, "is_polar": true, "nearest_neighbours_Å": {"Si–N": 1.71, "Li–F": 2.05, "Sr–F": 2.55}, "neighbours": {"Li": "1 F at 2.05 Å and 4 N at 2.09 Å [LiFN₄ square pyramid]", "Sr": "1 F at 2.55 Å, 7 N at 2.59 to 3.01 Å and 1 Si at 3.02 Å", "Si": "4 N at 1.71 to 1.75 Å [SiN₄ tetrahedron]", "N1": "2 Si at 1.73 and 1.75 Å (158° apart), 1 Li at 2.09 Å and 3 Sr (1 at 2.70, 1 at 2.78 and 1 at 2.83 Å)", "N2": "2 Si at 1.71 and 1.72 Å (161° apart) and 4 Sr (2 at 2.59 to 2.63 and 2 at 2.98 to 3.01 Å)", "F": "1 Li at 2.05 Å and 4 Sr at 2.55 Å"}, "shortest_distances_of_other_pairs_Å": {"Li–Si": 2.47, "Si–Si": 3.39, "Li–Sr": 3.4, "Sr–Sr": 3.59}, "lowest_mixture_of_other_formulas": [{"formula": "SrSiN2", "space_group": "P2_1/c", "share_of_atoms": 0.778, "formation_energy_eV_per_atom": -1.391, "structure_is_from": "the Materials Project"}, {"formula": "Li2SiN2", "space_group": "I-42d", "share_of_atoms": 0.139, "formation_energy_eV_per_atom": -1.118, "structure_is_from": "our own calculations"}, {"formula": "SrF2", "space_group": "Fm-3m", "share_of_atoms": 0.083, "formation_energy_eV_per_atom": -4.24, "structure_is_from": "the Materials Project"}], "energy_above_that_mixture_meV_per_atom": -24}, "notes_on_the_results": {"notes": ["Through its 4 N and 1 F, Li shares edges with 4 Sr and 4 Si, and corners with 8 Sr. Through its 7 N and 1 F, Sr shares faces with 4 Sr and 1 Si, edges with 1 Li and 5 Si, and corners with 2 Li, 9 Sr and 1 Si. Through its 4 N, Si shares a face with 1 Sr, edges with 1 Li and 5 Sr, and corners with 1 Sr and 4 Si (Si–N–Si 158 to 161°).", "The formation energy is relative to bcc Li, fcc Sr (ferromagnetic in r²SCAN, unlike the real metal; the moments lower that metal by about 8 meV per Sr atom), diamond Si, N₂ molecules and F₂ molecules.", "No moments survive from a start with parallel spins.", "The band gap is direct, at Γ."]}, "run_times": {"relaxation_and_ground_state": ["The learned potential PET-MAD, first guess at the structure, which DFT may not use (36 atoms): 13 s on 4 vCPUs (Intel Xeon).", "r²SCAN single point (36 atoms, 24 k-points, spin-polarised): 44 s on 4 vCPUs (AMD EPYC).", "r²SCAN single point (36 atoms, 80 k-points): 19 s on 16 vCPUs (AMD EPYC).", "r²SCAN relaxation (36 atoms, 24 k-points, 6 steps): 21 s on 16 vCPUs (AMD EPYC).", "r²SCAN single point with band energies (36 atoms, 24 k-points, bands at 24 k-points): 19 s on 16 vCPUs (AMD EPYC).", "r²SCAN single point with band energies (36 atoms, 24 k-points, bands at 3 k-points): 26 s on 4 vCPUs (AMD EPYC).", "Together these used 21 vCPU-minutes."]}}